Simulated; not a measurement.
{"formula": "La5As4N", "space_group": "I4", "property": "band gap", "method": {"name": "HSE06, without phonons or spin–orbit coupling, but for the values that name the coupling", "program": "dft", "known_error": "In our tests on 27 semiconductors to which it gave under 1 eV, HSE06 missed the measured gap by 0.2 eV on average."}, "notes": ["The change that spin–orbit coupling makes to the gap is from HSE06 made self-consistent with it.", "The gap with the coupling is the one to compare with measurement.", "In our tests on 16 gaps under 4 eV, HSE06 with the coupling was 0.2 eV narrower than measured on average, and it can be 1 eV narrower in an ionic crystal.", "Coordinates of k are in the reciprocal axes of the conventional cell."], "values": {"band_gap_eV": 0.24, "gap_type": "indirect", "valence_top_at": "Γ", "conduction_bottom_at": "zone-boundary point k = (1, 0, 0)", "least_direct_gap_eV": 0.55, "least_direct_gap_at": "zone-boundary point k = (1, 0, 0)", "band_gap_with_spin_orbit_eV": 0.14, "least_direct_gap_with_spin_orbit_eV": 0.4}, "structure": {"cell": {"a": 9.461, "c": 6.138}, "sites": [["La", "2a", 0, 0, 0], ["La", "8c", 0.0923, 0.2788, 0.4454], ["As", "8c", 0.0946, 0.3019, 0.9398], ["N", "2a", 0, 0, 0.3797]], "relaxed_in": "r²SCAN+rVV10", "starting_structure": "a calculated one from the Alexandria database"}, "ground_state": {"method": "r²SCAN+rVV10", "program": "dft", "energy_above_hull_meV_per_atom": 102, "band_gap_eV": 0.18, "magnetic_order": "none"}, "run_times": {"this_property": ["HSE06 single point with band energies, 4 runs (10 atoms, bands at 3 k-points): from 22 s (45 k-points) to 62 s (81 k-points) on 16 vCPUs, summing to 2.7 min.", "r²SCAN+SOC single point with band energies (10 atoms, 45 k-points, with a search for the band edges over many further k-points): 39 s on 16 vCPUs (Intel Xeon).", "HSE06+SOC single point with band energies, 2 runs (10 atoms, 45 k-points): 2.7 min (bands at 1 k-point) and 3.9 min (bands at 3 k-points) on 32 vCPUs (Intel Xeon).", "r²SCAN single point, 2 runs (10 atoms): 17 s (32 k-points) and 46 s (160 k-points) on 4 vCPUs (Intel Xeon).", "r²SCAN single point with band energies, 2 runs (10 atoms, 96 k-points): 33 s (bands at 6 k-points) and 90 s (bands at 60 k-points) on 4 vCPUs (Intel Xeon).", "Together these used 4.6 vCPU-hours."]}}